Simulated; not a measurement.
{"formula": "Tl2PbPo2", "space_group": "R-3m", "property": "electric field gradients and quadrupole couplings", "method": {"name": "r²SCAN+rVV10", "program": "dft", "known_error": "In our tests on 74 crystals, 83 quadrupole couplings of various elements lay typically 10% from the measured ones, and within 25% four times in five, though small ones can be far off."}, "notes": ["The gradients are for atoms at rest. Vzz is the tensor's principal value of largest size.", "Spin–orbit coupling is left out, which can move the gradients at and beside Tl, Pb and Po. In our tests it moved some heavy elements' by next to nothing, and Bi's in Bi₂Se₃ by over half.", "The remaining notes are on the crystal's structure and ground state.", "Nearly all the compounds of Po from which the hull is built are copies of like elements' compounds, so a missing competing phase is likelier than usual.", "Without spin–orbit coupling, the gap in r²SCAN+rVV10 of a compound of Pb, Bi or Po can be far wider than the real one, as it is in PbTe and Bi₂Te₃.", "With spin–orbit coupling a gap in r²SCAN+rVV10 is usually too narrow, so it needn't be nearer the real one than the gap without."], "structure": {"cell": {"a": 4.791, "c": 27.035}, "sites": [["Tl", "6c", 0, 0, 0.2013], ["Pb", "3a", 0, 0, 0], ["Po", "6c", 0, 0, 0.4013]], "relaxed_in": "r²SCAN+rVV10", "starting_structure": "a guess, made by putting other elements into another crystal's structure, with its cell estimated from like compounds, by learned potentials and a fit to DFT's volumes"}, "values": {"sites": {"Tl": {"Vzz_1e21_V_per_m2": 1.34, "asymmetry": 0.37}, "Pb": {"Vzz_1e21_V_per_m2": -0.56, "asymmetry": 0.75, "Vzz_axis": "towards a neighbouring Po"}, "Po": {"Vzz_1e21_V_per_m2": -13.7, "asymmetry": 0.04}}}, "ground_state": {"method": "r²SCAN+rVV10", "program": "dft", "energy_above_hull_meV_per_atom": 35, "magnetic_order": "none"}, "notes_on_the_results": {"notes": ["By Löwdin's projections, Pb's p orbital along the axis of Vzz holds 0.62 electrons, and the two across it 0.61 each on average. These counts move charge from anions to cations, so they compare only between sites with like neighbours, and to about 0.03 electron. In our tests an imbalance of under 0.2 electron followed the gradient poorly.", "We haven't compared a gradient at Tl, Pb and Po with measurement, so the known error doesn't cover it.", "The remaining notes are on the crystal's structure and ground state.", "The crystal's relaxation began in space group C2/m with 5 atoms in the primitive cell, and ended within 0.03 Å of the higher symmetry of space group R-3m.", "Spin–orbit coupling takes the ground state's density of states at the Fermi level from 0.00 to 0.03 per eV per atom."]}, "run_times": {"this_property": ["r²SCAN+rVV10 single point with electric field gradients (5 atoms, 240 k-points): 8 s on 4 vCPUs (AMD EPYC).", "r²SCAN+rVV10 single point (5 atoms, 240 k-points): 10 s on 4 vCPUs (AMD EPYC).", "Together these used 72 vCPU-seconds."]}}